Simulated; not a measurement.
{"formula": "Sr3Zn2Ga", "space_group": "P4/mmm", "property": "electric field gradients and quadrupole couplings", "method": {"name": "r²SCAN", "program": "dft", "known_error": "In our tests on 74 crystals, 83 quadrupole couplings of various elements lay typically 10% from the measured ones, and within 25% four times in five, though small ones can be far off."}, "notes": ["The gradients are for atoms at rest. Vzz is the tensor's principal value of largest size. A coupling is the size of eQVzz/h, for the isotope's tabulated quadrupole moment Q (Stone, IAEA, INDC(NDS)-0833, 2021). A site's number counts its element's sites in the structure's order."], "caution": "Some of these results are doubtful; see the notes after them.", "structure": {"cell": {"a": 3.888, "c": 11.628}, "sites": [["Sr", "1a", 0, 0, 0], ["Sr", "2g", 0, 0, 0.3352], ["Zn", "2h", 0.5, 0.5, 0.1694], ["Ga", "1d", 0.5, 0.5, 0.5]], "relaxed_in": "r²SCAN", "starting_structure": "a calculated one from the Alexandria database"}, "values": {"sites": {"Sr1": {"Vzz_1e21_V_per_m2": -1.52, "asymmetry": 0.0, "isotope": "87Sr", "quadrupole_coupling_size_MHz": 11.2, "highest_NQR_line_MHz": 1.86}, "Sr2": {"Vzz_1e21_V_per_m2": 0.64, "asymmetry": 0.0, "isotope": "87Sr", "quadrupole_coupling_size_MHz": 4.75, "highest_NQR_line_MHz": 0.791}, "Zn": {"Vzz_1e21_V_per_m2": 0.86, "asymmetry": 0.0, "isotope": "67Zn", "quadrupole_coupling_size_MHz": 2.55, "highest_NQR_line_MHz": 0.764}, "Ga": {"Vzz_1e21_V_per_m2": -3.09, "asymmetry": 0.0, "Vzz_axis": "along c", "isotope": "69Ga", "quadrupole_coupling_size_MHz": 12.8, "highest_NQR_line_MHz": 6.39}}}, "ground_state": {"method": "r²SCAN", "program": "dft", "energy_above_hull_meV_per_atom": 60, "magnetic_order": "none"}, "notes_on_the_results": {"notes": ["At Ga, a coarser mesh of k-points changes the gradient by 7%.", "By Löwdin's projections, Ga's p orbital along the axis of Vzz holds 0.86 electrons, and the two across it 0.68 each on average. These counts move charge from anions to cations, so they compare only between sites with like neighbours, and to about 0.03 electron. In our tests an imbalance of under 0.2 electron followed the gradient poorly.", "At Sr1, Sr2 and Zn, a coarser mesh of k-points may change the gradient by up to a quarter, or by 0.04 × 10²¹ V/m² where it is small."]}, "run_times": {"this_property": ["r²SCAN single point with electric field gradients (6 atoms, 2,250 k-points): 9 s on 16 vCPUs (AMD EPYC).", "r²SCAN single point with electric field gradients (6 atoms, 1,024 k-points): 14 s on 4 vCPUs (AMD EPYC).", "r²SCAN single point (6 atoms, 486 k-points): 14 s on 4 vCPUs (AMD EPYC).", "Together these used 4.3 vCPU-minutes."]}}